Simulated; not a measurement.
{"fragment": "PF3", "formula": "PF3", "face": "IrAl(110)", "about": "Part of a network of reactions for the thermal atomic layer deposition of IrAl on itself. The slab was cut from the crystal at rev-vdW-DF2's lattice (a = 3.006 Å), and is 6.5 Å thick, with its lowest 50% of atoms held and Al and Ir outermost. In rev-vdW-DF2 it had the lowest surface energy, by only 1 to 3%, of 8 endings of 5 low-index faces that aren't polar, each in its smallest cell, at chemical potentials midway between those of the film's equilibria with its two neighbouring solids. In rev-vdW-DF2's tests of this slab with Cl, CO and an adatom, a finer k-mesh than the energies' moved an energy of adsorption by up to 0.04 eV (2.2%), a wider cell (where the site was the same) by 0.02 eV (1.0%), and more held layers by 0.08 eV (4.1%), where the percentages are of those energies' mean size.", "method": "Plane-wave PAW DFT. rev-vdW-DF2 made the structures and vibrations, from starts that learned potentials proposed, and r²SCAN+rVV10, optB88-vdW and RPBE are single points on those structures. optB88-vdW is close kin to rev-vdW-DF2, so their agreement shows little, and RPBE has no dispersion, so it binds large fragments too weakly. A star marks what is adsorbed. Each fragment is alone in its cell on a clean face, where a film that grows is crowded and rough. Energies are electronic, with no zero-point energy unless they say so. The slab is Al32Ir32, with its lowest 32 atoms held, in a cell of 1.02 nm² by 22.5 Å, with a dipole correction. Its k-mesh is 2×2 shifted for structures and 3×3 for energies, which are extrapolated from a Gaussian smearing of 0.2 eV. Each energy had a search for lower electronic states. rev-vdW-DF2's also tested for a magnet, and the other methods have spin only where it found one. Free molecules and solids were relaxed in rev-vdW-DF2 too, in cells and meshes of their own, and each method has one cutoff for them and the slab. Atoms count as bonded within 1.22 times the sum of their covalent radii plus 0.1 Å, and hollows of different stacking aren't told apart. Wavenumbers are with the slab held still, so by the reduced mass the stretch of a bond to one of its atoms is too low, by up to about half where that atom is much the lighter.", "search": "The learned potential PET-MAD relaxed 112 starts, which were made by docking it at random sites. It then tried 64 changes to the lowest. Another learned potential relaxed 144 more starts. DFT relaxed 2 of the proposed structures.", "known_errors": ["Against 9 binding energies of H, O and small molecules on Ru, Rh and Ir, derived from measurements, the mean absolute error was 0.33 eV (29% of the mean size) in rev-vdW-DF2, 0.49 (43%) in r²SCAN+rVV10, 0.33 (29%) in optB88-vdW and 0.29 (25%) in RPBE. In rev-vdW-DF2, all of them were too strong. RPBE's error is mostly that of NH₃ and two alkanes, which it binds too weakly or not at all. In rev-vdW-DF2, 7 differences between them of over 0.2 eV (0.61 on average) were 25% off, and 100% had the right sign. So rev-vdW-DF2 missed our pass mark (0.2 eV and 25%, with differences under 50% off and 85% right in sign). Trends between faces are barely tested. No measured case had a halogen, a precursor or a large ligand, or was on Mo or a compound.", "A random 75 early fragments were searched again, about three times as hard and from another seed. In rev-vdW-DF2 that found a state over 0.1 eV lower (3% of a mean formation energy) in 6 of them, by at most 0.8 eV. The larger ones among them had had about 50 to 65 starts on PET-MAD, where later ones have 112."], "first_starts_that_became_something_else_on_PET-MAD": {"PF2* + F*": 34, "PF* + 2 F*": 2}, "adsorption_energy_eV": {"reaction": "PF3(g) → PF3*", "rev-vdW-DF2": -1.98, "r²SCAN+rVV10": -2.46, "optB88-vdW": -1.92, "RPBE": -1.43, "range": "1.03 eV, 53% of their mean size (0.54 eV without RPBE)", "signs": "agree"}, "formation_energy_eV": {"reaction": "3 HF(g) + PH3(g) → PF3* + 3 H2(g)", "rev-vdW-DF2": -3.38, "r²SCAN+rVV10": -3.86, "optB88-vdW": -3.46, "RPBE": -2.44, "range": "1.42 eV, 43% of their mean size (0.48 eV without RPBE)", "signs": "agree"}, "desorption": {"about": "Whole, by detailed balance with an ideal gas, assuming that every collision sticks with no barrier, on 15 sites a nm². It may react sooner. The adsorbate's atoms vibrate harmonically on a rigid slab, with imaginary modes and those under 50 cm⁻¹ raised to that, which understates the entropy of what is loosely bound.", "°C": [200, 300, 400], "rev-vdW-DF2_zero_point_change_on_adsorbing_eV": 0.06, "free_energy_of_adsorption_at_10_Pa_eV": {"rev-vdW-DF2": [-0.68, -0.43, -0.18], "r²SCAN+rVV10": [-1.17, -0.92, -0.67], "optB88-vdW": [-0.63, -0.38, -0.13], "RPBE": [-0.14, 0.12, 0.37]}, "log10_rate_constant_per_s": {"rev-vdW-DF2": [-3.3, 0.1, 2.5], "r²SCAN+rVV10": [-8.5, -4.2, -1.1], "optB88-vdW": [-2.8, 0.6, 2.9], "RPBE": [2.5, 4.9, 6.6], "range": [11.0, 9.1, 7.7], "range_without_RPBE": [5.7, 4.8, 4.0]}}, "in_rev-vdW-DF2": {"bonded": "P to 1 Ir", "bonds_to_the_slab_Å": {"P2–Ir(s)": [2.17]}, "own_bonds_Å": {"F1–P2": 1.58, "P2–F3": 1.57, "P2–F4": 1.58}, "bader_charge_e": 0.03, "bader_charges_e": {"F1": -0.81, "P2": 2.44, "F3": -0.8, "F4": -0.81}, "work_function_eV": {"clean": 5.22, "with_it": 5.26}, "d_band_centre_of_the_bonded_atoms_when_clean_eV": -1.69, "largest_move_of_a_slab_atom_Å": 0.22, "wavenumbers_cm-1": "21 46 47 208 209 222 355 358 505 816 819 833", "structure_Å": "F1 0.00 0.00 2.92; P2 1.38 -0.11 2.15; F3 2.16 0.97 2.97; F4 1.92 -1.39 2.91; Ir(s) 1.41 -0.06 -0.02"}, "run_times": ["a search for a fragment's poses with the learned potential PET-MAD (68 atoms): 272 s on 16 vCPUs (AMD EPYC).", "relaxations with a learned potential, and not DFT (68 atoms): 21 s on one shared H100.", "rev-vdW-DF2 relaxation of a slab, 3 runs (64 to 68 atoms): 18 to 37 s each on 16 vCPUs (AMD EPYC).", "rev-vdW-DF2 single point on a slab, with a search for lower electronic states, 3 runs (64 to 68 atoms): 18 to 173 s each on 16 vCPUs (AMD EPYC).", "r²SCAN+rVV10 single point on a slab, with a search for lower electronic states, 2 runs (64 to 68 atoms): 67 to 116 s each on 16 vCPUs (AMD EPYC).", "optB88-vdW single point on a slab, with a search for lower electronic states, 2 runs (64 to 68 atoms): 24 to 39 s each on 16 vCPUs (AMD EPYC, Intel Xeon).", "RPBE single point on a slab, with a search for lower electronic states, 2 runs (64 to 68 atoms): 18 to 25 s each on 16 vCPUs (AMD EPYC).", "rev-vdW-DF2 force constants of an adsorbate by finite differences in the DFT code (68 atoms): 247 s on 16 vCPUs (AMD EPYC)."]}